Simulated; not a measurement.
{"material": "amorphous Zr₆₂Ba₃₈ oxide", "nominal_atomic_percent": {"Ba": 14.5, "O": 61.83, "Zr": 23.66}, "how_its_cells_were_made": "The learned potential PET-MAD-S 1.6 cooled 6 melts of about 101 atoms (starting temperature 4200 to 4400 K) at 92 to 97 K/ps, with its pressure corrected to DFT's, to 45% of their starting temperature, and then to 300 K in a few ps. VASP, in r²SCAN+rVV10 without spin, then relaxed each glass's atoms and volume at 0 K. Springs kept the hot anions from pairing. So fast a quench leaves more disorder than a real glass has, and the composition may really crystallise or unmix.", "cell": "Number 1 of 6. One cell's values scatter about the glass's.", "atoms_in_the_cell": {"Ba": 15, "O": 63, "Zr": 24}, "structure": {"method": "A learned potential's quench, last relaxed in r²SCAN+rVV10 by our DFT code.", "cubic_cell_side_angstrom": 11.762, "positions_angstrom": {"Ba": [[4.45, 5.62, 1.65], [1.53, 8.65, 3.59], [1.11, 11.32, 7.2], [6.85, 8.04, 3.98], [6.65, 0.17, 2.94], [4.8, 4.64, 8.25], [3.86, 0.11, 9.45], [6.98, 2.97, 0.51], [10.18, 2.8, 5.09], [1.73, 4.42, 10.78], [6.23, 3.61, 4.88], [10.12, 9.58, 1.53], [10.21, 10.85, 9.59], [7.11, 8.72, 8.08], [10.84, 2.99, 9.28]], "O": [[7.7, 5.51, 0.35], [0.68, 1.44, 5.55], [0.12, 6.45, 0.03], [10.83, 8.38, 4.14], [10.38, 10.59, 6.25], [2.41, 3.91, 1.53], [10.12, 8.6, 8.27], [7.03, 9.8, 1.26], [1.1, 0.11, 9.85], [0.24, 6.03, 8.91], [2.93, 1.9, 11.49], [8.7, 7.63, 5.89], [6.73, 11.46, 8.33], [0.9, 8.7, 6.74], [8.2, 0.67, 0.56], [9.46, 3.58, 1.16], [9.09, 6.96, 2.27], [1.34, 3.57, 7.77], [10.99, 0.09, 0.52], [6.25, 2.12, 7.18], [3.46, 10.09, 7.24], [11.35, 11.28, 3.43], [11.23, 5.33, 2.68], [9.19, 1.22, 3.14], [9.87, 5.06, 10.55], [5.18, 2.7, 2.25], [10.25, 4.31, 7.19], [0.89, 4.24, 5.16], [0.07, 2.49, 11.67], [3.07, 1.4, 7.34], [2.36, 6.21, 6.9], [3.59, 8.09, 5.45], [11.54, 8.83, 10.46], [6.12, 9.92, 5.91], [2.29, 10.96, 4.64], [0.87, 9.22, 1.27], [2.38, 5.92, 3.47], [7.05, 3.71, 9.68], [5.24, 5.89, 4.15], [5.88, 7.63, 1.34], [4.59, 7.42, 8.27], [4.63, 9.64, 3.25], [8.14, 0.71, 5.47], [6.11, 1.16, 10.49], [6.94, 5.15, 6.93], [5.07, 11.42, 0.82], [9.26, 7.41, 11.38], [8.85, 5.04, 4.69], [8.83, 6.49, 8.63], [3.84, 4.1, 5.86], [4.98, 0.36, 5.05], [2.51, 8.3, 9.64], [2.48, 2.42, 3.74], [11.7, 2.4, 2.83], [8.08, 9.76, 10.63], [2.07, 0.49, 1.82], [8.47, 10.11, 3.63], [9.08, 1.37, 8.94], [5.45, 9.33, 10.88], [3.34, 8.15, 0.47], [11.0, 6.46, 5.93], [6.54, 7.04, 10.18], [3.99, 5.68, 10.7]], "Zr": [[7.35, 8.09, 0.01], [0.49, 5.29, 7.04], [3.52, 6.01, 5.08], [10.2, 1.73, 1.49], [4.8, 9.43, 1.25], [4.37, 7.59, 10.28], [1.15, 4.13, 3.15], [10.12, 6.49, 3.93], [1.07, 0.8, 11.68], [3.36, 2.12, 1.71], [9.61, 11.32, 4.51], [10.66, 8.57, 6.33], [10.57, 7.18, 9.73], [8.78, 5.71, 6.68], [1.2, 0.65, 3.71], [9.85, 5.58, 0.84], [7.19, 1.75, 8.9], [6.88, 11.21, 11.43], [2.3, 2.69, 6.14], [2.77, 8.18, 7.52], [7.89, 5.46, 10.1], [1.28, 8.13, 11.54], [4.15, 10.23, 5.24], [6.49, 0.17, 6.38]]}}, "density": {"method": "The volume that VASP's r²SCAN+rVV10 gave after the learned potential's quench.", "known_error": "It was 4% from the measured density (root mean square) in 45 oxide glasses and dense films.", "g_per_cm3": 5.36}, "thermal_conductivity": {"method": "Calculated by the harmonic theory of Allen and Feldman, in r²SCAN+rVV10 without spin, by our plane-wave PAW DFT code. That relaxed the cell's atoms again at its volume, to 0.003 eV/Å, and found its force constants by perturbation theory, at 500 eV and Γ. They were interpolated to 4×4×4 wavevectors, with the long-ranged forces of the Born charges. A mode's diffusivity sums its couplings to the others by the heat flux, and we gave that sum's delta function a Gaussian's standard deviation of 0.92 meV, which is four spacings of the lower half of the modes. The modes have Bose–Einstein statistics, and the structure is frozen at every temperature. Anharmonicity, the long free paths of sound waves, any electrons' heat and a film's interfaces are left out.", "known_error": "It usually reads low, and it failed its check on films. For about 55 bulk oxide glasses at room temperature, it gave a median 0.8 of the measured value, and 0.65 to 1.1 for eight in ten. About a quarter of those were measured as diffusivities, which we multiplied by our own heat capacities. For 19 oxide and nitride films the median was 0.8 too, but that range was 0.5 to 1.6, and it predicted the changes between one laboratory's films no better than assuming none. In–Zn and In–Ga–Zn oxides read 0.45 to 0.75, and no oxide of Hf or Zr could be checked. Other temperatures are nearly unchecked, and the cold values can be much lower still, as Si₃N₄'s was at 100 K.", "at_300_k_w_per_m_k": 0.664, "along_x_y_and_z_at_300_k_w_per_m_k": [0.645, 0.652, 0.696], "by_temperature_w_per_m_k": {"100 K": 0.366, "150 K": 0.486, "200 K": 0.569, "250 K": 0.625, "300 K": 0.664, "400 K": 0.711, "500 K": 0.736, "600 K": 0.75}}, "dielectric_response": {"method": "Perturbation theory in r²SCAN+rVV10 by our DFT code, on a shifted 2×2×2 mesh, with the ions' part from the harmonic modes at Γ. One soft mode can dominate that part in a cell.", "known_error": "These weren't themselves checked against measurements. In 356 oxide cells both constants were a median 2% above those of a method in VASP, whose static constant erred by about 25% against measured oxides. That one was 1.6 to 1.8 times too high for five of nine films with much La or Zr, and only 0.4 to 0.6 of the four highest measured constants, those of Nb₂O₅, SrTa₂O₆, LaLuO₃ and a bismuth borate.", "electronic_dielectric_constant": 3.97, "static_dielectric_constant": 17.6, "mean_born_charges_e": {"Ba": 2.79, "O": -2.46, "Zr": 4.71}}, "run_times": ["r²SCAN+rVV10 relaxation, perturbation theory with a field and Allen–Feldman sums in our DFT code (102 atoms): 689 s on 16 vCPUs (AMD EPYC)."]}